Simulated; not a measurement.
{"formula": "Rb6O2Se", "space_group": "P31m", "property": "refractive index and optical absorption", "method": {"name": "r²SCAN+rVV10 by independent particles, moved to HSE06's gap, without excitons, local fields, phonons or spin–orbit coupling", "program": "dft", "known_error": "In our tests on 54 crystals with direct gaps over 1.2 eV, it missed the refractive index measured below the gap by 3% on average, while Abbe numbers were about a quarter too high, and absorption near the edge was often only half the measured."}, "notes": ["The onsets share the error of HSE06's gap. In our tests on 150 semiconductors to which it gave 1 to 4 eV, HSE06 missed the measured gap by 0.3 eV on average, and was up to about 1 eV too narrow in ionic ones.", "The remaining notes are on the crystal's structure and ground state.", "The gap in r²SCAN+rVV10 is typically 20 to 30% too narrow, by our tests."], "caution": "The crystal's structure or ground state is in some doubt; see the notes after the results.", "values": {"refractive_index_at_long_wavelengths": 1.84, "electronic_permittivity": 3.39, "refractive_index_at_589_nm": 1.94, "refractive_index_at_589_nm_by_polarisation": {"across c": 1.92, "along c": 1.97}, "birefringence_at_long_wavelengths": 0.032, "birefringence_at_589_nm": 0.045, "abbe_number": null, "onset_of_direct_absorption_at_1_per_μm_eV": 2.64, "onset_above_band_gap_eV": 0.3, "onset_of_direct_absorption_at_10_per_μm_eV": 3.6, "direct_absorption_at_589_nm_per_μm": 0, "efficiency_of_an_ideal_solar_cell_0.5_μm_thick_by_direct_absorption_percent": 9.1}, "structure": {"cell": {"a": 7.327, "c": 5.838}, "sites": [["Rb", "3c", 0.2962, 0, 0], ["Rb", "3c", 0.5453, 0, 0.4549], ["O", "2b", "1/3", "2/3", 0.1616], ["Se", "1a", 0, 0, 0.5098]], "relaxed_in": "r²SCAN+rVV10", "starting_structure": "a calculated one, made by putting other elements into a structure from the Materials Project or the Crystallography Open Database and relaxing it with the learned potential PET-OMat"}, "ground_state": {"method": "r²SCAN+rVV10", "program": "dft", "energy_above_hull_meV_per_atom": 33, "magnetic_order": "none"}, "notes_on_the_results": {"notes": ["Every transition is moved up by 0.80 eV, which makes the least direct gap 2.49 eV, as in HSE06. The band gap in HSE06 is 2.34 eV, and without phonons nothing is absorbed between the two.", "The transition across r²SCAN+rVV10's least direct gap, at Γ, is weak: its Kane energy 2|p|²/m is 0.37 eV, as a mean over polarisations (0.55 across c and 0.00 along c). That is summed over the 2 transitions within about 0.03 eV of the lowest. The first transition at that point whose mean Kane energy is 1 eV or more lies 0.78 eV higher.", "Some polarisation reaches 1 per μm at 2.60 eV, and at 2.87 eV all of them do, a spread of 0.27 eV. By axis, it is first reached at 2.60 eV across c and 2.87 eV along c.", "Up to 9 eV, the mean ε₂, smoothed by 0.1 eV, has peaks of 2.8 at 4.3 eV, 3.5 at 5.7 eV and 3.1 at 7.2 eV.", "The mean index rises by 0.1199 from 656 to 486 nm, for an Abbe number of 7.8, which doesn't count, since the crystal absorbs at or near those wavelengths.", "Sunlight (AM1.5G) offers 8.3 mA/cm² above the band gap of 2.34 eV, of which a film 500 nm thick on a mirror, with no reflection at its front, absorbs 4.9 by direct transitions. With only the radiative loss of a perfect absorber with that gap, a film's efficiency would be 9.1%.", "The remaining notes are on the crystal's structure and ground state.", "The crystal's relaxation moved far from the starting structure."]}, "run_times": {"this_property": ["HSE06 single point (9 atoms, 4×4×4 k-mesh): 17 s on 16 vCPUs (Intel Xeon).", "r²SCAN+rVV10 single point with independent-particle optics (9 atoms, 80 k-points, 89 bands, k·p interpolation between the k-points): 24 s on 4 vCPUs (AMD EPYC).", "r²SCAN+rVV10 single point with independent-particle optics (9 atoms, 80 k-points, 1 k-point for the optics, 18 empty bands): 18 s on 4 vCPUs (AMD EPYC).", "Together these used 7.3 vCPU-minutes."]}}